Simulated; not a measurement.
{"formula": "AgAl3As2Se2", "space_group": "P-4m2", "property": "relaxed structure and formation energy", "method": {"name": "r²SCAN", "program": "dft", "known_error": "On compounds other than oxides and halides in our tests, it missed measured formation enthalpies by 0.06 eV per atom and volumes by 1.6% on average. Its competing phases and elements may have used any of our builds. Put on one zero, their energies agreed within 0.13 meV per atom in nine of ten, but about one magnetic run in fifty ended in another state."}, "notes": ["A learned potential took the relaxation's first steps, and DFT finished it. No distortion of lower symmetry was looked for, except any that an order of spins or orbitals brings, so the crystal may be unstable against one.", "The hull is built from a list of measured and predicted phases of these elements, in the same method. Most of those were relaxed by a learned potential and then loosely by DFT, which in a few left the potential's cell as it was.", "In our tests the cohesive energies of 22 transition metals missed by 0.4 eV per atom on average, and a compound carries its elements' errors in proportion.", "A label such as Al1 counts that element's sites, in the structure's order.", "Our list of phases has no other structure of this formula, so none was compared.", "r²SCAN puts Cu's and Ag's filled d levels too high, so such a compound's gap is typically 0.6 to 1.1 eV too narrow, and can close."], "structure": {"cell": {"a": 3.989, "c": 11.963}, "sites": [["Ag", "1a", 0, 0, 0], ["Al", "1d", 0, 0, 0.5], ["Al", "2f", 0.5, 0.5, 0.2622], ["As", "2g", 0, 0.5, 0.3806], ["Se", "2g", 0, 0.5, 0.8536]], "relaxed_in": "r²SCAN", "before_relaxation": {"source": "a calculated one, made by putting other elements into a structure from the Materials Project or the Crystallography Open Database and relaxing it with the learned potential PET-OMat", "space_group": "P-4m2", "cell": {"a": 4.034, "c": 12.014}, "sites": [["Ag", "1a", 0, 0, 0], ["Al", "1d", 0, 0, 0.5], ["Al", "2f", 0.5, 0.5, 0.2615], ["As", "2g", 0, 0.5, 0.3801], ["Se", "2g", 0, 0.5, 0.855]]}}, "values": {"formation_energy_eV_per_atom": -0.665, "energy_above_hull_meV_per_atom": 18, "cohesive_energy_eV_per_atom": 3.72, "band_gap_eV": 1.66, "gap_is_direct": true, "least_direct_gap_eV": 1.66, "density_g_per_cm3": 4.33, "volume_Å3_per_atom": 23.79, "magnetic_order": "none", "dimensions_of_bonding": 3, "is_polar": false, "nearest_neighbours_Å": {"Al–Se": 2.43, "Al–As": 2.45, "Ag–Se": 2.65}, "neighbours": {"Ag": "4 Se at 2.65 Å [AgSe₄ tetrahedron, angles 97 to 116°]", "Al1": "4 As at 2.45 Å [AlAs₄ tetrahedron]", "Al2": "2 Se at 2.43 Å and 2 As at 2.45 Å [AlSe₂As₂ tetrahedron]", "As": "4 Al at 2.45 Å", "Se": "2 Al at 2.43 Å and 2 Ag at 2.65 Å"}, "shortest_distances_of_other_pairs_Å": {"Ag–Ag": 3.99, "Al–Al": 3.99}, "lowest_mixture_of_other_formulas": [{"formula": "AlAs", "space_group": "F-43m", "share_of_atoms": 0.5, "formation_energy_eV_per_atom": -0.626, "structure_is_from": "the Materials Project"}, {"formula": "AgAlSe2", "space_group": "I-42d", "share_of_atoms": 0.5, "formation_energy_eV_per_atom": -0.741, "structure_is_from": "the Materials Project"}], "energy_above_that_mixture_meV_per_atom": 18}, "notes_on_the_results": {"notes": ["Through its 4 Se, Ag shares corners with 4 Ag (Ag–Se–Ag 97°) and 8 Al. Through its 4 As, Al1 shares corners with 12 Al (Al–As–Al 109 to 110°). Through its 2 As and 2 Se, Al2 shares corners with 4 Ag and 8 Al (Al–Se/As–Al 109 to 110°).", "The formation energy is relative to fcc Ag, fcc Al, black As (not its usual form) and trigonal Se.", "No moments survive from a start with parallel spins.", "The band gap is direct, at Γ."]}, "run_times": {"relaxation_and_ground_state": ["r²SCAN single point, 2 runs (8 atoms): 26 s (50 k-points, spin-polarised) and 30 s (196 k-points) on 4 vCPUs (Intel Xeon).", "r²SCAN relaxation (8 atoms, 50 k-points, 5 steps): 13 s on 4 vCPUs (AMD EPYC).", "r²SCAN single point with band energies, 2 runs (8 atoms, 50 k-points): 18 s (bands at 4 k-points) and 30 s (bands at 44 k-points) on 4 vCPUs (Intel Xeon).", "Together these used 7.8 vCPU-minutes."]}}